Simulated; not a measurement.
{"formula": "La2MnPt4Sb3", "space_group": "P-4m2", "property": "Bader charges", "method": {"name": "r²SCAN, with Bader's analysis of the density", "program": "our DFT code", "known_error": "In our tests on over 100 crystals, our DFT code's and VASP's mean charges of an element differed by 0.01 e in the median, and by about 0.3 e at most, in perchlorates, where our DFT code's match a calculation with all the electrons."}, "notes": ["Sites are numbered by element in the order of the structure's list, and are given only where an element's atoms differ by 0.05 e or more.", "A Bader charge is not an oxidation state: in a salt it's usually smaller, and in an alloy it also counts how the atoms share the space.", "Our own script averages the atoms' charges, and gives any maximum of the density on a bond between two like atoms of a non-metal or metalloid to those atoms.", "Electrons between the atoms, as in an electride, count as an atom's unless the density has a maximum there.", "The values leave out spin–orbit coupling.", "The remaining notes are on the crystal's structure and ground state.", "r²SCAN can give a metal moments that are too large, or that the real one lacks, and can choose the wrong order."], "values": {"mean_charges_e": {"La": 1.63, "Mn": 0.8, "Pt": -1.22, "Sb": 0.27}, "charges_of_unlike_sites_e": {"Pt1": -0.98, "Pt2": -0.95, "Pt3": -1.47}, "mean_basin_volumes_Å3": {"La": 22.6, "Mn": 13.7, "Pt": 24.6, "Sb": 21.3}}, "structure": {"cell": {"a": 4.564, "c": 10.621}, "sites": [["La", "2g", 0, 0.5, 0.2596], ["Mn", "1a", 0, 0, 0], ["Pt", "1c", 0.5, 0.5, 0.5], ["Pt", "1d", 0, 0, 0.5], ["Pt", "2g", 0, 0.5, 0.8771], ["Sb", "1b", 0.5, 0.5, 0], ["Sb", "2g", 0, 0.5, 0.6324]], "relaxed_in": "r²SCAN", "starting_structure": "a calculated one from the Alexandria database"}, "ground_state": {"method": "r²SCAN", "program": "our DFT code", "energy_above_hull_meV_per_atom": 67, "magnetic_order": "antiferromagnetic"}, "run_times": {"this_property": ["Our DFT code, r²SCAN single point with Bader charges (20 atoms, 256 k-points, spin-polarised): 72 s on 16 vCPUs (AMD EPYC)."]}}